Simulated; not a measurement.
{"formula": "PdV2O6", "space_group": "C2/c", "property": "Bader charges", "method": {"name": "r²SCAN, with Bader's analysis of the density", "program": "our DFT code", "known_error": "In our tests on over 100 crystals, our DFT code's and VASP's mean charges of an element differed by 0.01 e in the median, and by about 0.3 e at most, in perchlorates, where our DFT code's match a calculation with all the electrons."}, "notes": ["Sites are numbered by element in the order of the structure's list, and are given only where an element's atoms differ by 0.05 e or more.", "A Bader charge is not an oxidation state: in a salt it's usually smaller, and in an alloy it also counts how the atoms share the space.", "Our own script averages the atoms' charges, and gives any maximum of the density on a bond between two like atoms of a non-metal or metalloid to those atoms."], "caution": "The crystal's structure or ground state is in some doubt; see the notes after the results.", "values": {"mean_charges_e": {"Pd": 1.12, "V": 2.28, "O": -0.95}, "charges_of_unlike_sites_e": {"O1": -0.88, "O2": -0.92, "O3": -1.04}, "mean_basin_volumes_Å3": {"Pd": 15.2, "V": 7.6, "O": 15.5}}, "structure": {"cell": {"a": 10.116, "b": 8.434, "c": 5.916, "beta": 96.75}, "sites": [["Pd", "4e", 0, 0.0607, 0.25], ["V", "8f", 0.1991, 0.4038, 0.2287], ["O", "8f", 0.1351, 0.1081, 0.7385], ["O", "8f", 0.1426, 0.2191, 0.2374], ["O", "8f", 0.1453, 0.4905, 0.9598]], "relaxed_in": "r²SCAN", "starting_structure": "a calculated one from the Alexandria database"}, "ground_state": {"method": "r²SCAN", "program": "our DFT code", "energy_above_hull_meV_per_atom": 19, "magnetic_order": "none"}, "notes_on_the_results": {"notes": ["The remaining notes are on the crystal's structure and ground state.", "Learned potentials relaxed some other structures of this formula and put them higher, and DFT didn't calculate them, so one may still be lower.", "In our tests on compounds of Rh, Ir, Pd, Pt or Au with oxygen or a halogen, so narrow a gap in r²SCAN was typically 45 to 65% narrower than HSE06's, which may itself be too wide."]}, "run_times": {"this_property": ["Our DFT code, r²SCAN single point with Bader charges (18 atoms, 180 k-points): 12 s on 16 vCPUs (AMD EPYC)."]}}